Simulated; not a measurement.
{"formula": "Hf3SiO8", "space_group": "I-42m", "property": "point defect", "of": {"defect": "Nb on Hf's site", "site": ["Hf", "4d", 0, 0.5, 0.25]}, "method": {"name": "DD-RSH-CAM supercell at one k-point, with the atoms held where r²SCAN left them after a search in PBEsol, and corrected for its size", "program": "VASP 6.6.1, with our DFT code for the band gap and the permittivities, and pydefect 0.10.1 for the correction", "known_error": "Seventeen donors' levels were 0.19 eV from measured ones on average, but the six deeper than 0.1 eV were 0.4 off and the worst 1.7."}, "notes": ["Where Nb has a partly filled d or f shell, its levels are less sure, since its structures and spins are r²SCAN's, and a hybrid too can misplace such a shell.", "Each charge's spin was chosen in PBEsol, at a k-point that splits degenerate levels, so a higher one may be the true one. Only the nearest neighbours are listed, so longer bonds may be left out.", "The remaining notes are on the crystal's structure and ground state.", "The gap in r²SCAN is typically 20 to 30% too narrow, by our tests."], "caution": "Some of these results are doubtful; see the notes after them.", "values": {"host_band_gap_eV": 7.52, "stable_charges": [1, 0, -1, -3], "further_charges_may_be_stable": true, "transition_levels": [{"charges": "+1/0", "above_valence_band_eV": 4.22, "below_conduction_band_eV": 3.29}, {"charges": "0/-1", "above_valence_band_eV": 4.96, "below_conduction_band_eV": 2.56}, {"charges": "-1/-3", "above_valence_band_eV": 6.85, "below_conduction_band_eV": 0.66}]}, "structure": {"cell": {"a": 4.934, "c": 10.405}, "sites": [["Hf", "2a", 0, 0, 0], ["Hf", "4d", 0, 0.5, 0.25], ["Si", "2b", 0, 0, 0.5], ["O", "8i", 0.19, 0.19, 0.1614], ["O", "8i", 0.2026, 0.2026, 0.4162]], "relaxed_in": "r²SCAN", "starting_structure": "an ordered model of a disordered alloy, made by putting other elements into a structure from the Materials Project or the Crystallography Open Database and relaxing it with the learned potential PET-OMat"}, "ground_state": {"method": "r²SCAN", "program": "our DFT code", "energy_above_hull_meV_per_atom": 58, "magnetic_order": "none"}, "notes_on_the_results": {"notes": ["Charges from +1 to −3 were calculated, in a supercell of 96 atoms whose images lie 9.9 Å apart. There, at one mean-value k-point, away from Γ, VASP relaxed 17 defect structures with PBEsol, and then, with r²SCAN, the best at each charge that the defect held. A relaxation stops, often at its first step in the second functional, once it is predicted to gain under 4 meV more in the first or 8 meV in the second, and that gain is counted. One that runs out of steps may have up to 50 meV left. The size correction (after Kumagai and Oba) uses a static permittivity of 15 to 22 by axis. Of two sites it is on the one that is lowest at a charge of +1, by 0.57 eV in PBEsol. Its other charges were started only there, and on another site its levels may differ.", "VASP then ran DD-RSH-CAM on five of the defect's structures and on the perfect cell, with the atoms held. Those are the states that were stable in r²SCAN or might become so, and the hybrid hasn't tested any other charge. The valence-band top is the perfect cell's highest level, moved by r²SCAN's step from its k-point to the true top, and the gap of 7.5 eV is DD-RSH-CAM's by our DFT code. These values leave out spin–orbit coupling, which hardly changes the ground state's gap. DD-RSH-CAM's share of exact exchange falls from 100% at short range to 23% at long range, which is the inverse of the crystal's electronic permittivity, and is half way between at 0.3 Å. Where a band edge is made of d levels whose shell isn't full, DD-RSH-CAM's gap can be far too wide: by 1 to 3 eV in the monoxides from MnO to NiO (Liu et al., 2020, J. Phys.: Condens. Matter 32, 015502). In our tests it is 0.7 eV too wide in TiO₂, whose shell is empty, and in LiCoO₂, whose cobalt has no moment, it is 6.5 eV where HSE06 gives 4.2.", "As the Fermi level rises through the gap, the defect's charge goes from +1 to 0, then −1, then −3. (+1/0) lies 4.22 eV above the valence-band top and 3.29 eV below the conduction-band bottom. (0/−1) lies 4.96 eV above the valence-band top and 2.56 eV below the conduction-band bottom. (−1/−3) lies 6.85 eV above the valence-band top and 0.66 eV below the conduction-band bottom. It takes more than one electron at once, but there the charge −2 lies 0.03 eV higher, so near that a negative U isn't shown.", "Counting from the valence-band top, the study from r²SCAN's energies, in HSE06's gap of 6.3 eV, has (+1/0) at 3.82 eV; (0/−1) at 4.46 eV; (−1/−3) at 5.97 eV. That puts (+1/0) 2.50 eV, (0/−1) 1.86 eV and (−1/−3) 0.35 eV below HSE06's conduction-band bottom.", "At a charge of +1, it has 4 O at 1.94 Å, where Hf had 4 O at 2.02 Å. At a charge of 0, with one unpaired electron and 94% of the atoms' spin on one Nb, it has 4 O at 2.01 Å, where Hf had 4 O at 2.02 Å. At a charge of −1, with two unpaired electrons and 93% of the atoms' spin on one Nb, it has 8 O at 2.10 to 2.53 Å, where Hf had 8 O at 2.02 to 2.48 Å. At a charge of −3, it has 6 O at 2.09 to 2.37 Å, where Hf had 5 O at 2.02 to 2.48 Å, and lies 0.5 Å off the site.", "At a charge of −3, DD-RSH-CAM leaves a force of 0.8 eV/Å, net of any in the perfect cell, on an atom, so that state might gain up to some tenths of an eV by relaxing.", "In the study in r²SCAN, the last electron at a charge of −3 is bound hardly more deeply, if at all, than one that traps itself in the perfect crystal, which gains 0.60 eV with its self-interaction avoided. So it may belong or pass to the host, and that charge may not be stable."]}, "run_times": {"this_property": ["Our DFT code, r²SCAN DFPT permittivity and Born charges with their ground state (12 atoms, 75 k-points, further k-points of its own for the field's response): 8 s on 4 vCPUs (AMD EPYC).", "Our DFT code, RPA@r²SCAN dielectric matrix at one q-point with its ground state (12 atoms, 9 k-points, 1,137 empty bands, 150 eV screening cutoff): 31 s on 16 vCPUs (AMD EPYC).", "Our DFT code, DD-RSH-CAM single point (12 atoms, 75 k-points): 32 s on 16 vCPUs (AMD EPYC).", "Our DFT code, DD-RSH-CAM's screened stand-in single point with band energies (12 atoms, 75 k-points, bands at 5 k-points): 54 s on 16 vCPUs (AMD EPYC).", "Our DFT code, HSE06 single point with band energies (12 atoms, 75 k-points, bands at 5 k-points): 48 s on 16 vCPUs (AMD EPYC).", "Our DFT code, r²SCAN single point with band energies (12 atoms, 147 k-points, bands at 4 k-points): 10 s on 4 vCPUs (AMD EPYC).", "Our DFT code, r²SCAN DFPT Γ-point phonons, permittivity and Born charges with their ground state (12 atoms, 75 k-points, further k-points of its own for the field's response): 17 s on 16 vCPUs (AMD EPYC).", "pydefect, finite-size charge corrections, 23 runs: 2 to 3 s each on 4 vCPUs, summing to 57 s.", "Its runs, timed or not, include those on the perfect crystal, and the semilocal search for the defect's structures."]}}